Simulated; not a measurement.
{"formula": "Au", "space_group": "R-3m", "property": "plasma frequency and Fermi velocity", "method": {"name": "r²SCAN", "program": "The DFT code and BoltzTraP2 26.3.1", "known_error": "In our tests on 28 metals, its plasma frequencies missed the measured ones by 13% in the median and were mostly too high, most of all in the magnets Fe and FeSn, at 1.7 and 2.6 times the measured."}, "notes": ["BoltzTraP2 interpolated the bands from 1064 irreducible k-points. The sums over the Fermi surface are at 300 K, without spin–orbit coupling. The plasma frequency is Drude's, unscreened. All electrons are taken to have one mean free path λ, which isn't calculated. Correlations that make electrons heavier are left out."], "structure": {"cell": {"a": 2.898, "c": 7.237}, "sites": [["Au", "3a", 0, 0, 0]], "relaxed_in": "r²SCAN", "starting_structure": "a calculated one from the Open Quantum Materials Database"}, "values": {"plasma_frequency_eV": 9.14, "rms_fermi_velocity_1e5_m_per_s": 14.4, "resistivity_times_mean_free_path_1e-16_ohm_m2": 8.52, "lowest_plasma_frequency_eV": 9.09, "highest_plasma_frequency_eV": 9.16, "resistivity_times_mean_free_path_along_best_axis_1e-16_ohm_m2": 8.49, "resistivity_times_mean_free_path_along_worst_axis_1e-16_ohm_m2": 8.58}, "measured": ["The measured plasma energy is 9.03 eV, by Drude fit to optical constants (assessed by Ordal et al., Applied Optics, 1985).", "Measured on Au (Fm-3m): plasma energy 8.6 eV (Drude model).", "Measured on Au (Fm-3m): plasma energy 9.1 eV (Drude plasma energy)."], "ground_state": {"method": "r²SCAN", "program": "dft", "energy_above_hull_meV_per_atom": 0, "magnetic_order": "none"}, "notes_on_the_results": {"notes": ["The plasma frequency is 9.16 eV in the ab plane and 9.09 along c, with a root mean square of 9.14. On their own k-mesh, these sums have 0.27 states per eV and atom at the Fermi level.", "The resistivity times λ is 8.49 × 10⁻¹⁶ Ω m² in the ab plane and 8.58 along c, with a harmonic mean of 8.52.", "The remaining notes are on the crystal's structure and ground state.", "The crystal's structure is within 0.1 Å of space group Fm-3m."]}, "run_times": {"this_property": ["r²SCAN single point with band energies, 3 runs (1 atom, 14×14×14 k-mesh): from 3 s (bands at 417 k-points) to 5 s (bands at 320 k-points) on 4 vCPUs (AMD EPYC), summing to 12 s.", "BoltzTraP2, band interpolation and Boltzmann transport, 2 runs (1 atom, 1 band): 3 s (417 irreducible k-points) and 7 s (1,064 irreducible k-points) on 4 vCPUs (Intel Xeon).", "Together these used 88 vCPU-seconds."]}}